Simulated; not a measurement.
{"formula": "Ti8S3", "space_group": "C2/m", "property": "magnetic moments under pressure", "method": {"name": "r²SCAN, from cells of slightly less and more volume with the shape and atoms relaxed, at 0 K", "program": "dft", "known_error": "In our tests of r²SCAN on three strongly magnetic metals, the net moment's fall with pressure was within 12% of the measured one in two of them, but three times too small in YFe₂, and in 29 crystals whose d ln m/d ln V was 1 or more, another meta-GGA found no magnetic order in half, and typically differed by a factor of two in the rest."}, "notes": ["The remaining notes are on the crystal's structure and ground state.", "r²SCAN can give a metal moments that are too large, or that the real one lacks, and can choose the wrong order."], "caution": "Some of these results are doubtful; see the notes after them.", "structure": {"cell": {"a": 24.967, "b": 3.317, "c": 19.18, "beta": 122.84}, "sites": [["Ti", "4i", 0.0092, 0, 0.4119], ["Ti", "4i", 0.0111, 0, 0.9256], ["Ti", "4i", 0.0602, 0, 0.7807], ["Ti", "4i", 0.1527, 0, 0.7017], ["Ti", "4i", 0.1632, 0, 0.3445], ["Ti", "4i", 0.2001, 0, 0.9684], ["Ti", "4i", 0.2345, 0, 0.5405], ["Ti", "4i", 0.2821, 0, 0.8929], ["Ti", "4i", 0.2957, 0, 0.3726], ["Ti", "4i", 0.3042, 0, 0.75], ["Ti", "4i", 0.3291, 0, 0.1618], ["Ti", "4i", 0.3781, 0, 0.5689], ["Ti", "4i", 0.4051, 0, 0.0851], ["Ti", "4i", 0.4213, 0, 0.9288], ["Ti", "4i", 0.4315, 0, 0.4444], ["Ti", "4i", 0.4496, 0, 0.7777], ["S", "4i", 0.0542, 0, 0.3231], ["S", "4i", 0.107, 0, 0.1847], ["S", "4i", 0.1289, 0, 0.5324], ["S", "4i", 0.1302, 0, 0.0284], ["S", "4i", 0.257, 0, 0.2206], ["S", "4i", 0.4277, 0, 0.3092]], "relaxed_in": "r²SCAN", "starting_structure": "a measured one from the Crystallography Open Database"}, "values": {"log_moment_slope_with_log_volume": 4.87, "hydrostatic_bulk_modulus_GPa": 145}, "ground_state": {"method": "r²SCAN", "program": "dft", "energy_above_hull_meV_per_atom": 9, "magnetic_order": "ferrimagnetic", "kind_of_order_is_decided_in_this_method": false}, "notes_on_the_results": {"notes": ["With 2% less and more volume (steps of 0.02 in ln V), and the shape and atoms relaxed, in the same magnetic order, the pressure changes by +3.03 and −2.78 GPa, which is a bulk modulus of 145 GPa. Each 1% of volume changes a by 0.33%, b by 0.30% and c by 0.38%, and the angles too.", "The integral of the spin density's size, which is 0.14 μB per atom, changes by −8.86% when squeezed and by +10.61% when stretched, so d ln m/d ln V is 4.87. The net moment changes by +0.018 and −0.036 μB per formula unit.", "Its elastic constants didn't settle whether the structure is mechanically stable, and these results are for it with its symmetry kept.", "The remaining notes are on the crystal's structure and ground state.", "The magnetic order is undecided, since the lowest states are too close to rank with confidence."]}, "run_times": {"this_property": ["r²SCAN relaxation in a fixed cell, 7 runs (44 atoms, 160 k-points, spin-polarised): from 5.4 min (3 steps) to 9.8 min (5 steps) on 16 vCPUs (AMD EPYC), summing to 56 min."]}}